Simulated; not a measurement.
{"material": "amorphous SiO₂/largely crystalline HfO₂ with an oxide layer of 75% Al and 25% Sr", "family": "dipole layers between amorphous silica and largely crystalline hafnia", "design": {"dopant": "Al", "codopant": "Sr", "share": 25}, "added_cations_1e14_per_cm2": {"Al": 5.44, "Sr": 1.81}, "method": "Learned potentials made this structure. NEP89 quenched the two films, and PET-MAD relaxed them, and then, with every mass set to 25 u, melted the middle of the stack at 5000 K, held it at 3200 K for 4.5 ps, cooled it to 1400 K in 9 ps and then to 100 K, and relaxed it. r²SCAN at 500 eV (PAW, Γ point, dipole correction) then relaxed it for up to 12 steps, towards 0.12 eV/Å. Atoms tagged 0 stayed where the potentials put them, and those tagged 2 moved as one body. The undoped stacks' and crystalline oxides' values were calculated beforehand in the DFT code, with the same PAW files. A threshold shift is the vacuum step of a blank, which is the same stack with a layer of HfO₂, less this stack's.", "check_against_measurements": "This method missed its check: for six elements, differences between mean shifts were 0.32 V off, where 0.25 was allowed and predicting no change gives 0.44. That supports a large change's direction, and not its size. The other quantities are unchecked. Measured with Al alone, in other stacks: +40 mV for each 10¹⁴/cm² (Suarez-Segovia et al., IEEE Electron Device Letters), and +0.12 V for 0.56 nm of its oxide (Zheng et al., IEEE Transactions on Electron Devices, 2022). Measured with Sr alone, in other stacks: the most negative of five caps of unknown dose (Kirsch et al., Applied Physics Letters, 2008), whose shifts were 0.25 to 0.6 V in size (Sivasubramani et al., VLSI Symposium 2007).", "limits": "There is no silicon channel, gate metal or fixed charge, and the layer was put at the interface by hand. The potentials have no explicit long-range electrostatics. PET-MAD's energies favour large dipoles more than r²SCAN's do, so it probably exaggerates differences between layers. The slab's free faces can set its gap. The melt's height is fixed by an assumed volume for each oxide, which the added thickness mostly repeats.", "note": "This is one small glass. Its step scatters from glass to glass by 0.6 to 1.2 V, depending on the layer, so only the mean of many is a prediction. A state's shares are as the DFT code divides it among the atoms, and another division would give other shares.", "zero_of_the_shifts": "The blank only adds HfO₂ to HfO₂, which should shift nothing, yet its vacuum step lies 0.26 ± 0.05 V from that of the stack with no layer, for an unknown cause. So the zero of these shifts is unsure by about that much, and those from the blank were mostly more negative than the measured ones. This layer's mean shift is negative from the blank and positive from the stack with no layer, so the calculation doesn't show which way it moves a threshold.", "threshold_shift_of_all_cells_V": {"mean": -0.218, "standard_error": 0.081, "cells": 128, "mean_from_the_stack_with_no_layer": 0.046}, "r2SCAN": {"vacuum_step_hafnia_less_silica_eV": -0.114, "slab_gap_eV": 4.448, "highest_filled_state_shares": {"O": 0.94, "Si": 0.0, "Hf": 0.06, "Sr": 0.0, "Al": 0.0}, "lowest_empty_state_shares": {"O": 0.44, "Si": 0.0, "Hf": 0.54, "Sr": 0.01, "Al": 0.0}, "threshold_shift_V": -0.34, "largest_force_left_eV_per_angstrom": 0.064, "dopants": {"Al": {"effective_coordination_number": 4.01, "oxygen_bond_angstrom": 1.769, "share_of_its_oxygens_on_Si": 0.45, "share_of_its_oxygens_on_Hf": 0.5}, "Sr": {"effective_coordination_number": 5.69, "oxygen_bond_angstrom": 2.529, "share_of_its_oxygens_on_Si": 0.5, "share_of_its_oxygens_on_Hf": 0.58}}, "Si_O_Si_bridges": 42, "oxygens_on_one_Si": 12, "O_O_bonds": 0}, "structure_from_the_learned_potentials": {"cell_angstrom": [10.5, 10.5, 29.0], "elements": "O O Si Si Si O O O Si O O Si O O Si O Si O Si Si O O O O O Si O Si O O O O Si O Si Si O O Si O O O O Si O O O O O O Si O O Si O O O O O O Si O Si O Si Si O O O Si Si O O O O O O O Hf O O Hf O Hf O Hf Hf O Hf O Hf Hf O O Hf O O O Hf O O O O O O Hf O O Hf O O Hf O O Hf O Hf O Hf O Hf Hf Hf O Hf O Hf O O O Hf O O O O O O O O O Hf O O Hf O Sr O O O Al Al O O O O O O Al Al Al O Al Sr", "tags": "1110001110011001101110100001111000000010001001111010111100111110101110002211112111212211122112112221222112211121111121111221221112121211221111121111111111111111111", "positions_angstrom": [[3.904, 8.977, 10.266], [9.624, 1.057, 10.538], [0.797, 6.587, 10.961], [5.177, 0.056, 6.985], [10.236, 8.836, 7.371], [8.065, 0.122, 8.684], [2.89, 4.249, 12.363], [1.498, 0.459, 10.758], [6.221, 0.36, 12.945], [1.141, 4.42, 7.764], [4.697, 5.555, 5.804], [1.307, 4.158, 12.608], [6.963, 1.776, 12.823], [2.021, 5.082, 5.4], [1.091, 3.98, 6.198], [2.01, 7.45, 11.595], [6.608, 7.541, 16.668], [6.965, 6.523, 6.948], [9.158, 10.205, 9.753], [4.863, 4.825, 9.639], [1.016, 6.42, 9.376], [5.476, 10.496, 8.548], [8.142, 6.906, 9.342], [4.266, 1.364, 6.586], [8.49, 2.088, 6.955], [3.159, 6.142, 5.93], [2.283, 10.496, 5.614], [4.894, 10.269, 10.07], [0.584, 5.078, 11.513], [2.344, 2.821, 10.299], [5.551, 6.078, 10.368], [9.384, 10.019, 6.575], [2.674, 8.983, 6.128], [4.204, 9.258, 6.705], [2.622, 1.268, 6.598], [8.585, 3.684, 6.611], [8.774, 4.814, 7.792], [2.877, 6.382, 7.517], [2.428, 1.312, 9.726], [6.706, 0.15, 6.379], [2.934, 7.616, 5.246], [1.292, 8.655, 6.96], [10.337, 0.344, 13.013], [8.154, 0.487, 7.106], [1.854, 2.555, 6.02], [8.439, 9.247, 10.829], [3.26, 5.054, 9.552], [5.42, 8.719, 16.601], [4.911, 3.554, 10.657], [9.471, 7.399, 7.178], [3.569, 3.06, 11.451], [7.084, 4.106, 6.021], [7.247, 7.333, 11.831], [0.303, 1.088, 11.66], [5.819, 10.343, 11.428], [4.577, 7.576, 12.318], [10.009, 3.853, 5.765], [5.543, 4.683, 8.168], [2.971, 9.599, 12.744], [9.873, 7.282, 11.363], [8.397, 7.624, 10.746], [5.905, 5.467, 12.993], [3.335, 8.432, 11.732], [2.164, 1.002, 8.158], [5.772, 6.582, 11.893], [2.068, 5.464, 8.581], [0.873, 4.686, 14.072], [3.961, 1.062, 10.067], [3.725, 1.877, 12.498], [8.352, 6.4, 7.81], [6.032, 5.204, 6.694], [10.206, 9.215, 8.951], [9.418, 3.284, 22.109], [1.912, 10.145, 21.49], [9.417, 1.349, 19.942], [2.591, 8.678, 16.243], [8.606, 5.847, 14.033], [7.779, 8.487, 15.925], [3.354, 8.545, 21.939], [2.451, 6.623, 17.923], [10.122, 6.739, 18.025], [9.214, 4.807, 18.269], [9.996, 8.628, 23.754], [6.06, 3.772, 20.772], [1.942, 1.55, 23.415], [3.123, 1.508, 21.752], [9.285, 8.67, 17.73], [5.078, 5.67, 20.841], [6.041, 3.183, 16.784], [4.172, 3.327, 21.905], [8.729, 1.366, 21.905], [0.48, 0.055, 19.934], [7.954, 10.378, 17.542], [6.853, 4.701, 22.65], [5.949, 10.455, 20.804], [5.19, 1.39, 17.101], [9.808, 6.978, 21.868], [7.255, 7.691, 23.68], [5.98, 6.565, 22.729], [5.047, 0.367, 14.168], [9.923, 10.12, 21.614], [1.547, 3.5, 21.616], [2.023, 8.596, 23.569], [6.864, 1.933, 21.139], [10.308, 1.247, 15.859], [0.669, 6.871, 23.329], [1.766, 6.76, 21.63], [1.828, 1.568, 20.086], [6.302, 7.587, 19.747], [2.599, 5.071, 19.884], [1.935, 4.976, 23.638], [6.577, 10.285, 15.871], [10.396, 3.12, 18.207], [0.038, 0.053, 17.947], [9.076, 1.582, 17.433], [5.255, 9.325, 19.171], [8.762, 5.188, 21.87], [7.888, 4.555, 20.071], [1.362, 3.431, 19.533], [7.536, 7.312, 18.041], [1.174, 6.853, 19.548], [3.066, 5.121, 21.93], [0.554, 3.333, 23.31], [6.355, 6.26, 15.807], [8.425, 8.488, 22.275], [9.938, 1.368, 23.597], [3.706, 8.516, 17.984], [0.009, 5.094, 19.914], [7.635, 9.074, 20.155], [7.422, 10.281, 22.273], [3.998, 5.055, 18.273], [9.959, 5.159, 23.65], [2.826, 0.074, 17.897], [5.439, 8.336, 21.492], [7.479, 6.821, 21.29], [2.896, 8.21, 19.914], [3.984, 6.712, 22.99], [4.35, 10.469, 22.177], [4.517, 1.323, 19.996], [0.136, 8.61, 19.45], [1.421, 10.282, 16.368], [5.539, 3.821, 18.806], [7.896, 3.286, 17.645], [0.73, 10.218, 23.203], [9.364, 2.93, 14.115], [1.198, 6.607, 15.947], [5.031, 6.84, 18.237], [9.79, 4.904, 16.332], [7.52, 1.579, 15.742], [9.666, 4.604, 14.646], [6.911, 5.461, 14.38], [4.467, 4.386, 16.515], [0.773, 2.53, 12.471], [1.984, 0.929, 14.677], [6.799, 3.804, 14.931], [7.197, 9.906, 13.864], [10.437, 8.792, 16.056], [3.849, 1.488, 18.361], [3.363, 0.572, 13.573], [0.24, 1.647, 14.212], [2.93, 3.071, 18.285], [7.675, 2.481, 14.215], [9.042, 8.444, 13.788]]}, "structure_after_r2SCAN": {"cell_angstrom": [10.5, 10.5, 29.0], "elements": "O O Si Si Si O O O Si O O Si O O Si O Si O Si Si O O O O O Si O Si O O O O Si O Si Si O O Si O O O O Si O O O O O O Si O O Si O O O O O O Si O Si O Si Si O O O Si Si O O O O O O O Hf O O Hf O Hf O Hf Hf O Hf O Hf Hf O O Hf O O O Hf O O O O O O Hf O O Hf O O Hf O O Hf O Hf O Hf O Hf Hf Hf O Hf O Hf O O O Hf O O O O O O O O O Hf O O Hf O Sr O O O Al Al O O O O O O Al Al Al O Al Sr", "tags": "1110001110011001101110100001111000000010001001111010111100111110101110002211112111212211122112112221222112211121111121111221221112121211221111121111111111111111111", "positions_angstrom": [[3.967, 8.776, 10.207], [9.611, 0.988, 10.571], [0.834, 6.476, 10.968], [5.177, 0.056, 6.985], [10.236, 8.836, 7.371], [8.065, 0.122, 8.684], [2.946, 4.13, 12.356], [1.479, 0.324, 10.68], [6.342, 0.03, 12.907], [1.141, 4.42, 7.764], [4.697, 5.555, 5.804], [1.357, 3.983, 12.548], [7.159, 1.399, 12.763], [2.021, 5.082, 5.4], [1.091, 3.98, 6.198], [2.079, 7.293, 11.594], [6.708, 7.109, 16.592], [6.965, 6.523, 6.948], [9.135, 10.16, 9.764], [4.854, 4.76, 9.634], [1.014, 6.403, 9.373], [5.476, 10.496, 8.548], [8.155, 6.854, 9.348], [4.266, 1.364, 6.586], [8.49, 2.088, 6.955], [3.159, 6.142, 5.93], [2.283, 10.496, 5.614], [4.914, 10.11, 10.052], [0.651, 4.944, 11.462], [2.414, 2.709, 10.315], [5.545, 6.005, 10.364], [9.384, 10.019, 6.575], [2.674, 8.983, 6.128], [4.204, 9.258, 6.705], [2.622, 1.268, 6.598], [8.585, 3.684, 6.611], [8.774, 4.814, 7.792], [2.877, 6.382, 7.517], [2.448, 1.209, 9.736], [6.706, 0.15, 6.379], [2.934, 7.616, 5.246], [1.292, 8.655, 6.96], [10.452, 0.118, 12.963], [8.154, 0.487, 7.106], [1.854, 2.555, 6.02], [8.444, 9.152, 10.811], [3.249, 4.986, 9.533], [5.532, 8.306, 16.527], [4.935, 3.456, 10.603], [9.471, 7.399, 7.178], [3.641, 2.938, 11.463], [7.084, 4.106, 6.021], [7.302, 7.173, 11.846], [0.334, 0.944, 11.64], [5.87, 10.107, 11.377], [4.64, 7.437, 12.35], [10.009, 3.853, 5.765], [5.543, 4.683, 8.168], [3.034, 9.48, 12.647], [9.911, 7.175, 11.375], [8.431, 7.534, 10.762], [5.935, 5.231, 12.906], [3.41, 8.272, 11.697], [2.164, 1.002, 8.158], [5.822, 6.433, 11.901], [2.068, 5.464, 8.581], [0.903, 4.482, 14.009], [3.944, 0.87, 10.134], [3.815, 1.772, 12.522], [8.352, 6.4, 7.81], [6.032, 5.204, 6.694], [10.206, 9.215, 8.951], [9.64, 2.798, 21.998], [2.135, 9.659, 21.379], [9.657, 0.901, 19.832], [2.715, 8.25, 16.153], [8.649, 5.474, 13.903], [7.876, 8.078, 15.874], [3.577, 8.059, 21.827], [2.64, 6.151, 17.816], [10.288, 6.287, 17.996], [9.382, 4.35, 18.209], [10.219, 8.142, 23.642], [6.264, 3.277, 20.665], [2.165, 1.064, 23.304], [3.346, 1.022, 21.641], [9.423, 8.201, 17.712], [5.298, 5.195, 20.721], [6.218, 2.719, 16.689], [4.394, 2.841, 21.793], [8.952, 0.879, 21.793], [0.72, -0.418, 19.834], [8.102, 9.953, 17.479], [7.076, 4.215, 22.538], [6.169, 9.965, 20.689], [5.36, 0.913, 17.019], [10.031, 6.492, 21.756], [7.478, 7.205, 23.569], [6.202, 6.079, 22.617], [5.154, 0.11, 14.091], [10.146, 9.634, 21.502], [1.77, 3.014, 21.504], [2.246, 8.11, 23.457], [7.092, 1.445, 21.009], [10.405, 0.779, 15.805], [0.892, 6.385, 23.217], [1.989, 6.274, 21.519], [2.056, 1.099, 19.973], [6.48, 7.086, 19.644], [2.798, 4.59, 19.766], [2.158, 4.489, 23.527], [6.702, 9.888, 15.854], [10.598, 2.695, 18.073], [0.205, -0.406, 17.872], [9.244, 1.138, 17.417], [5.445, 8.835, 19.08], [8.985, 4.702, 21.758], [8.079, 4.074, 19.966], [1.554, 2.955, 19.432], [7.696, 6.832, 17.923], [1.368, 6.37, 19.462], [3.289, 4.635, 21.818], [0.777, 2.847, 23.198], [6.413, 5.881, 15.673], [8.648, 8.002, 22.164], [10.161, 0.882, 23.486], [3.862, 8.052, 17.881], [0.204, 4.61, 19.848], [7.871, 8.566, 20.008], [7.645, 9.795, 22.162], [4.18, 4.583, 18.145], [10.182, 4.673, 23.538], [2.98, -0.387, 17.824], [5.662, 7.85, 21.38], [7.695, 6.341, 21.177], [3.11, 7.72, 19.815], [4.207, 6.225, 22.879], [4.573, 9.983, 22.065], [4.736, 0.856, 19.891], [0.382, 8.149, 19.356], [1.555, 9.854, 16.294], [5.728, 3.365, 18.69], [8.073, 2.837, 17.566], [0.953, 9.732, 23.092], [9.521, 2.579, 14.128], [1.347, 6.202, 15.865], [5.234, 6.375, 18.094], [9.839, 4.56, 16.259], [7.64, 1.179, 15.668], [9.714, 4.285, 14.588], [6.966, 5.075, 14.267], [4.643, 3.901, 16.398], [0.858, 2.36, 12.415], [2.112, 0.648, 14.664], [6.938, 3.418, 14.824], [7.265, 9.518, 13.814], [10.558, 8.352, 16.007], [4.02, 1.013, 18.278], [3.487, 0.404, 13.53], [0.386, 1.318, 14.228], [3.124, 2.595, 18.178], [7.844, 2.089, 14.167], [9.149, 8.075, 13.826]]}, "run_times": ["melt and quench of 2 cells with the learned potential PET-MAD, 64 runs (163 atoms): 3,071 to 5,896 s each on 4 vCPUs (AMD EPYC, Intel Xeon).", "r²SCAN relaxation, 128 runs (163 atoms): 116 to 960 s each on 16 vCPUs (AMD EPYC, Intel Xeon).", "HSE06 single point, 4 runs (163 atoms): 497 to 855 s each on 16 vCPUs (AMD EPYC, Intel Xeon)."]}